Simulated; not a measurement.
{"formula": "CuSbS2", "space_group": "Pnma", "property": "point defect", "of": {"defect": "Tb on Sb's site"}, "method": {"name": "HSE06 supercell at one k-point, with the atoms held where r²SCAN+rVV10 left them after a search in PBEsol, and corrected for its size, with the 4f electrons of Tb held in the core, as many as Tb³⁺ has", "program": "VASP 6.6.1, with our DFT code for the band gap and the permittivities, and pydefect 0.10.1 for the correction", "known_error": "This sort of defect wasn't checked systematically, but donors' levels deeper than 0.1 eV were 0.3 eV from measured ones on average, and anion vacancies' 0.5 eV; any level at which the 4f shell of Tb gains or loses an electron is missing, and so is any charge that needs one."}, "notes": ["Charges from +2 to −2 were calculated, in a supercell of 64 atoms whose images lie 9.7 Å apart. There, at one mean-value k-point, away from Γ, VASP relaxed 15 defect structures with PBEsol, and then, with r²SCAN+rVV10, the best at each charge that the defect held. A relaxation stops, often at its first step in the second functional, once it is predicted to gain under 4 meV more in the first or 8 meV in the second, and that gain is counted. One that runs out of steps may have up to 50 meV left. The size correction (after Kumagai and Oba) uses a static permittivity of 15 to 38 by axis.", "VASP then ran HSE06 on one of the defect's structures and on the perfect cell, with the atoms held. Those are the states that were stable in r²SCAN or might become so, and the hybrid hasn't tested any other charge. The valence-band top is the perfect cell's highest level, moved by r²SCAN's step from its k-point to the true top, and the gap of 1.6 eV is HSE06's by our DFT code. These values leave out spin–orbit coupling, which hardly changes the ground state's gap.", "The 4f electrons of Tb are held in the core, so any band edge, level or trapping that they would bring is left out.", "An electron that might trap itself beside it wasn't sought. Only the nearest neighbours are listed, so longer bonds may be left out.", "The remaining notes are on the crystal's structure and ground state.", "r²SCAN+rVV10 puts Cu's and Ag's filled d levels too high, so such a compound's gap is typically 0.6 to 1.1 eV too narrow, and can close."], "caution": "The crystal's structure or ground state is in some doubt; see the notes after the results.", "structure": {"cell": {"a": 6.045, "b": 3.772, "c": 14.41}, "sites": [["Cu", "4c", 0.2458, 0.25, 0.1736], ["Sb", "4c", 0.2738, 0.25, 0.9364], ["S", "4c", 0.1216, 0.25, 0.3224], ["S", "4c", 0.378, 0.25, 0.5986]], "relaxed_in": "r²SCAN+rVV10", "starting_structure": "a measured one from the Crystallography Open Database"}, "values": {"host_band_gap_eV": 1.62, "stable_charges": [0], "transition_levels": []}, "ground_state": {"method": "r²SCAN+rVV10", "program": "our DFT code", "energy_above_hull_meV_per_atom": 2, "magnetic_order": "none"}, "notes_on_the_results": {"notes": ["The defect is neutral at every Fermi level, with no level found in the gap. No positive state was found to be stable in the gap. No negative state was found to be stable in the gap.", "Counting from the valence-band top, the study from r²SCAN+rVV10's energies, in the same gap, has no level in the gap.", "At a charge of 0, it has 5 S at 2.61 to 2.83 Å and 1 Cu at 3.11 Å, where Sb had 3 S at 2.44 to 2.58 Å, and lies 0.3 Å off the site.", "The remaining notes are on the crystal's structure and ground state.", "Learned potentials relaxed some other structures of this formula and put them higher, and DFT didn't calculate them, so one may still be lower."]}, "run_times": {"this_property": ["Our DFT code, r²SCAN single point, 2 runs (16 atoms): 13 s (30 k-points) and 25 s (120 k-points) on 4 vCPUs (Intel Xeon).", "Our DFT code, r²SCAN single point with band energies (16 atoms, 30 k-points, bands at 56 k-points): 8 s on 16 vCPUs (AMD EPYC).", "Our DFT code, r²SCAN single point with band energies, 5 runs (16 atoms): from 12 s (30 k-points, bands at 15 k-points) to 23 s (30 k-points, bands at 29 k-points) on 4 vCPUs, summing to 89 s.", "Our DFT code, HSE06 single point with band energies (16 atoms, 64 k-points, bands at 4 k-points): 4.4 min on 16 vCPUs (AMD EPYC).", "Our DFT code, r²SCAN DFPT Γ-point phonons, permittivity and Born charges with their ground state (16 atoms, 80 k-points, further k-points of its own for the field's response): 1.9 min on 16 vCPUs (AMD EPYC).", "pydefect, finite-size charge corrections, 14 runs: 2 to 3 s each on 4 vCPUs (AMD EPYC), summing to 40 s.", "Its runs, timed or not, include those on the perfect crystal, and the semilocal search for the defect's structures."]}}